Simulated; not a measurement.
{"formula": "ScAsO3", "space_group": "R3m", "property": "Pockels effect", "method": {"name": "r²SCAN perturbation theory for χ⁽²⁾, the Raman tensors, the Born charges and the vibrations at Γ, in a clamped cell at 0 K and at low optical frequency", "program": "Our DFT code, with our own scripts for combining those by Veithen, Gonze and Ghosez's formula", "known_error": "In our tests on ten bulk crystals with gaps over 1.5 eV in r²SCAN, a main entry was typically 16% from the measured one and 0.6 to 1.3 times it, but three or four times off against films of AlN and GaN, and other entries were rougher."}, "notes": ["r is in Voigt's notation, with x along a and z along c. Symmetry gives the entries that aren't listed, and all change sign in the inverted crystal.", "Each largest value is over all polarisations of the light and directions of the field. The field's sense, which isn't given, is the one that makes r positive, and its parts' signs follow that.", "A field E changes the refractive index n by −n³rE/2.", "The remaining notes are on the crystal's structure and ground state.", "The gap in r²SCAN is typically 20 to 30% too narrow, by our tests."], "structure": {"cell": {"a": 5.748, "c": 7.619}, "sites": [["Sc", "3a", 0, 0, 0], ["As", "3a", 0, 0, 0.3626], ["O", "9b", 0.1857, 0.8143, 0.8915]], "relaxed_in": "r²SCAN", "starting_structure": "a calculated one, made by putting other elements into a structure from the Materials Project or the Crystallography Open Database and relaxing it with the learned potential PET-OMat"}, "values": {"largest_r_pm_per_V": 6.08, "largest_n3r_pm_per_V": 40.8, "largest_n3r_over_the_permittivity_along_the_field_pm_per_V": 5.5, "of_the_largest_r": {"light_polarised": "along c", "field": "along c", "electrons_part_pm_per_V": 2.12, "ions_part_pm_per_V": 3.96, "clamped_permittivity_along_the_field": 7.01, "vibrations_that_give_most": [{"frequency_cm-1": 496, "part_pm_per_V": 3.23, "kinetic_energy": "71% on O and 25% on As"}, {"frequency_cm-1": 297, "part_pm_per_V": 0.73, "kinetic_energy": "69% on Sc and 25% on As"}]}, "of_the_largest_n3r": {"light_polarised": "at θ = 84° from z and φ = 30° from x", "field": "at θ = 82° from z and φ = 30° from x", "refractive_index": 1.975, "r_pm_per_V": 5.29, "electrons_part_pm_per_V": 1.69, "ions_part_pm_per_V": 3.6, "vibrations_that_give_most": [{"frequency_cm-1": 566, "part_pm_per_V": 1.78, "kinetic_energy": "89% on O"}, {"frequency_cm-1": 314, "part_pm_per_V": 1.56, "kinetic_energy": "67% on O and 33% on Sc"}]}, "r_pm_per_V": {"r33": -6.08, "r22": -5.12, "r13": 0.86, "r51": 0.79}, "electrons_parts_pm_per_V": {"r33": -2.12, "r22": -1.61, "r13": 0.32, "r51": 0.37}, "ions_parts_pm_per_V": {"r33": -3.96, "r22": -3.52, "r13": 0.54, "r51": 0.43}, "refractive_indices_for_light_polarised": {"across c": 1.977, "along c": 1.85}}, "ground_state": {"method": "r²SCAN", "program": "our DFT code", "energy_above_hull_meV_per_atom": 29, "magnetic_order": "none"}, "notes_on_the_results": {"notes": ["The electrons' response keeps r²SCAN's own gap, which is about 4.6 eV on its k-mesh, though a mesh can miss the band edges. The cell is clamped, as above its acoustic resonances, so the part that a piezoelectric strain adds is left out.", "The ratio of n³r to the clamped permittivity along the field is largest for about the same light and field as r.", "The remaining notes are on the crystal's structure and ground state.", "An estimate puts this formula's other structure higher. It rests on a stored DFT result in VASP's r²SCAN, shifted by a fit to the scale of our DFT code's r²SCAN. Only the shift depends on a structure that a learned potential relaxed."]}, "run_times": {"this_property": ["Our DFT code, r²SCAN DFPT Raman tensors and χ⁽²⁾ with their ground state (5 atoms, 4×4×4 k-mesh, 5×5×5 k-mesh for the density and further k-points of its own for the field's response): 17 s on 16 vCPUs (Intel Xeon).", "Our DFT code, r²SCAN DFPT Γ-point phonons, permittivity and Born charges with their ground state (5 atoms, 112 k-points, further k-points of its own for the field's response): 20 s on 4 vCPUs (AMD EPYC).", "Together these used 5.9 vCPU-minutes."]}}